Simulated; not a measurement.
{"material": "amorphous SiO₂/largely crystalline HfO₂ with an oxide layer of 50% Al and 50% Ge", "family": "dipole layers between amorphous silica and largely crystalline hafnia", "design": {"dopant": "Ge", "codopant": "Al", "share": 50}, "added_cations_1e14_per_cm2": {"Al": 3.63, "Ge": 3.63}, "method": "Learned potentials made this structure. NEP89 quenched the two films, and PET-MAD relaxed them, and then, with every mass set to 25 u, melted the middle of the stack at 5000 K, held it at 3200 K for 4.5 ps, cooled it to 1400 K in 9 ps and then to 100 K, and relaxed it. r²SCAN at 500 eV (PAW, Γ point, dipole correction) then relaxed it for up to 12 steps, towards 0.12 eV/Å. Atoms tagged 0 stayed where the potentials put them, and those tagged 2 moved as one body. The undoped stacks' and crystalline oxides' values were calculated beforehand in the DFT code, with the same PAW files. A threshold shift is the vacuum step of a blank, which is the same stack with a layer of HfO₂, less this stack's.", "check_against_measurements": "This method missed its check: for six elements, differences between mean shifts were 0.32 V off, where 0.25 was allowed and predicting no change gives 0.44. That supports a large change's direction, and not its size. The other quantities are unchecked. Measured with Al alone, in other stacks: +40 mV for each 10¹⁴/cm² (Suarez-Segovia et al., IEEE Electron Device Letters), and +0.12 V for 0.56 nm of its oxide (Zheng et al., IEEE Transactions on Electron Devices, 2022). No measured shift was compared for Ge.", "limits": "There is no silicon channel, gate metal or fixed charge, and the layer was put at the interface by hand. The potentials have no explicit long-range electrostatics. PET-MAD's energies favour large dipoles more than r²SCAN's do, so it probably exaggerates differences between layers. The slab's free faces can set its gap. The melt's height is fixed by an assumed volume for each oxide, which the added thickness mostly repeats.", "note": "This is one small glass. Its step scatters from glass to glass by 0.6 to 1.2 V, depending on the layer, so only the mean of many is a prediction. A state's shares are as the DFT code divides it among the atoms, and another division would give other shares.", "zero_of_the_shifts": "The blank only adds HfO₂ to HfO₂, which should shift nothing, yet its vacuum step lies 0.26 ± 0.05 V from that of the stack with no layer, for an unknown cause. So the zero of these shifts is unsure by about that much, and those from the blank were mostly more negative than the measured ones.", "threshold_shift_of_all_cells_V": {"mean": 0.237, "standard_error": 0.084, "cells": 124, "mean_from_the_stack_with_no_layer": 0.502}, "r2SCAN": {"vacuum_step_hafnia_less_silica_eV": -2.14, "slab_gap_eV": 2.863, "highest_filled_state_shares": {"Si": 0.04, "O": 0.95, "Hf": 0.01, "Al": 0.0, "Ge": 0.0}, "lowest_empty_state_shares": {"Si": 0.0, "O": 0.48, "Hf": 0.22, "Al": 0.0, "Ge": 0.3}, "threshold_shift_V": 0.597, "largest_force_left_eV_per_angstrom": 0.069, "dopants": {"Al": {"effective_coordination_number": 4.23, "oxygen_bond_angstrom": 1.79, "share_of_its_oxygens_on_Si": 0.31, "share_of_its_oxygens_on_Hf": 0.5}, "Ge": {"effective_coordination_number": 4.05, "oxygen_bond_angstrom": 1.761, "share_of_its_oxygens_on_Si": 0.19, "share_of_its_oxygens_on_Hf": 0.62}}, "Si_O_Si_bridges": 45, "oxygens_on_one_Si": 7, "O_O_bonds": 0}, "structure_from_the_learned_potentials": {"cell_angstrom": [10.5, 10.5, 29.0], "elements": "Si O Si Si Si O O O O Si O O Si O O O O O Si O O Si O O Si Si O Si O Si O O O O Si O O Si O Si O O O Si Si O Si Si Si O Si O O O Si O O O O O O O O Si O O O O O Si O O Hf O Hf O O O O O O Hf O O O Hf Hf O Hf O O Hf Hf Hf O O Hf O Hf O O Hf Hf Hf O Hf O O O Hf O O Hf Hf Hf O O O O O O Hf O O Hf O O O O O O O O O O Hf O O Hf Hf O O O O O O O Al O O Al Ge Ge O Ge O O O O Al Ge O O O Al O", "tags": "0000100111000100000111001101100111011011100001101100001110011011110010002212121222122121222221112111211221222211221221211221112222211111121111111111111111111111111111", "positions_angstrom": [[8.664, 9.329, 6.423], [10.185, 8.838, 6.362], [7.684, 6.596, 6.276], [7.259, 2.282, 8.702], [7.016, 8.27, 11.801], [2.057, 10.131, 6.344], [5.978, 1.662, 7.908], [4.94, 5.166, 10.712], [3.38, 6.517, 12.489], [2.759, 2.342, 9.278], [9.453, 3.037, 5.429], [3.985, 9.291, 7.819], [4.941, 5.082, 6.449], [2.116, 9.263, 11.042], [10.035, 4.465, 7.678], [1.264, 8.725, 8.408], [8.048, 9.364, 7.943], [1.68, 3.224, 8.475], [7.469, 8.053, 8.742], [3.885, 9.802, 12.576], [3.731, 7.361, 9.936], [2.246, 9.899, 12.762], [6.226, 5.941, 5.933], [8.746, 0.332, 5.813], [5.197, 4.317, 9.362], [4.404, 6.593, 11.215], [8.416, 2.32, 7.587], [8.5, 2.122, 11.376], [4.126, 3.127, 9.495], [5.539, 1.998, 6.362], [4.389, 0.881, 6.092], [8.914, 6.049, 11.608], [0.146, 10.477, 10.014], [7.776, 1.537, 10.027], [3.386, 0.126, 7.133], [2.104, 1.85, 10.651], [0.448, 5.098, 10.077], [2.026, 5.938, 6.297], [8.263, 1.228, 12.664], [5.015, 10.393, 11.608], [6.702, 3.749, 9.172], [6.88, 1.986, 5.44], [7.811, 8.13, 5.675], [4.512, 8.522, 9.12], [0.859, 4.606, 8.592], [10.092, 2.285, 11.102], [0.709, 1.117, 11.061], [1.22, 8.806, 6.786], [10.41, 6.258, 11.059], [5.706, 7.355, 11.724], [9.922, 4.499, 6.049], [8.8, 5.603, 5.654], [1.813, 5.718, 7.898], [5.887, 7.891, 8.602], [2.038, 6.966, 13.254], [2.103, 4.863, 16.879], [6.49, 9.778, 12.06], [4.932, 5.23, 8.053], [3.539, 5.602, 5.831], [0.095, 7.724, 10.478], [4.327, 4.654, 15.205], [0.9, 5.006, 5.533], [4.838, 9.817, 10.107], [0.949, 9.045, 9.975], [7.784, 8.182, 10.353], [7.708, 7.958, 13.251], [4.967, 3.49, 6.138], [1.839, 7.519, 6.044], [8.721, 1.348, 16.379], [8.409, 1.913, 6.016], [7.998, 6.759, 7.89], [3.024, 1.074, 8.377], [6.319, 5.067, 22.045], [7.43, 3.317, 21.754], [1.908, 9.018, 18.407], [10.152, 10.314, 21.557], [3.836, 8.746, 19.024], [7.761, 1.568, 23.568], [8.902, 8.558, 15.552], [4.952, 1.564, 23.52], [10.151, 3.31, 21.553], [3.654, 10.314, 23.144], [3.657, 4.635, 19.188], [2.182, 10.313, 21.752], [7.432, 10.319, 21.755], [10.491, 6.547, 19.301], [1.067, 1.564, 22.034], [3.563, 2.076, 19.079], [1.069, 8.564, 22.036], [2.51, 8.565, 23.566], [2.509, 1.567, 23.56], [8.906, 3.314, 23.142], [1.068, 5.063, 22.035], [6.751, 1.21, 16.384], [2.148, 6.804, 18.6], [6.429, 2.352, 14.668], [6.319, 8.568, 22.043], [6.217, 4.884, 19.879], [9.727, 3.168, 19.607], [1.736, 3.622, 14.214], [4.903, 10.317, 21.561], [3.931, 6.594, 19.564], [6.229, 4.278, 15.247], [8.906, 10.316, 23.144], [7.763, 5.065, 23.571], [10.104, 0.906, 17.645], [10.204, 1.565, 23.513], [4.953, 5.066, 23.519], [2.181, 6.814, 21.753], [6.316, 1.567, 22.044], [2.359, 8.358, 16.588], [6.018, 2.806, 17.422], [3.655, 6.813, 23.145], [3.652, 3.314, 23.144], [5.591, 8.904, 17.839], [10.149, 6.813, 21.553], [4.952, 8.564, 23.516], [5.456, 6.881, 18.346], [2.51, 5.064, 23.565], [8.935, 4.997, 19.308], [1.69, 0.42, 17.564], [8.908, 6.814, 23.144], [7.762, 8.57, 23.57], [0.106, 2.936, 17.8], [2.105, 3.279, 18.599], [0.784, 8.348, 19.949], [4.901, 6.815, 21.56], [10.204, 5.062, 23.51], [4.901, 3.314, 21.561], [2.182, 3.316, 21.748], [10.204, 8.56, 23.512], [1.679, 8.477, 13.401], [8.877, 1.188, 19.333], [6.578, 9.024, 19.826], [0.947, 2.006, 19.878], [7.29, 5.86, 18.44], [0.895, 4.766, 19.823], [7.431, 6.818, 21.76], [3.029, 0.489, 16.091], [5.178, 3.104, 19.288], [0.092, 6.771, 17.2], [6.355, 1.508, 19.945], [6.795, 10.38, 14.682], [7.177, 10.268, 17.849], [6.258, 8.104, 16.096], [7.872, 3.588, 11.657], [2.949, 2.473, 16.498], [1.782, 6.637, 16.634], [2.49, 0.125, 14.355], [10.259, 9.434, 17.816], [6.672, 1.069, 13.294], [2.791, 3.932, 15.54], [8.261, 4.869, 12.743], [6.819, 5.198, 13.641], [7.354, 8.689, 14.831], [0.857, 6.034, 12.461], [9.466, 4.564, 13.963], [5.359, 1.385, 12.131], [8.563, 7.414, 18.498], [9.419, 8.1, 17.09], [7.4, 0.106, 19.616], [7.278, 5.157, 16.665], [1.662, 6.256, 14.72], [4.868, 0.022, 16.752], [0.623, 4.894, 13.929], [1.028, 0.485, 12.498]]}, "structure_after_r2SCAN": {"cell_angstrom": [10.5, 10.5, 29.0], "elements": "Si O Si Si Si O O O O Si O O Si O O O O O Si O O Si O O Si Si O Si O Si O O O O Si O O Si O Si O O O Si Si O Si Si Si O Si O O O Si O O O O O O O O Si O O O O O Si O O Hf O Hf O O O O O O Hf O O O Hf Hf O Hf O O Hf Hf Hf O O Hf O Hf O O Hf Hf Hf O Hf O O O Hf O O Hf Hf Hf O O O O O O Hf O O Hf O O O O O O O O O O Hf O O Hf Hf O O O O O O O Al O O Al Ge Ge O Ge O O O O Al Ge O O O Al O", "tags": "0000100111000100000111001101100111011011100001101100001110011011110010002212121222122121222221112111211221222211221221211221112222211111121111111111111111111111111111", "positions_angstrom": [[8.664, 9.329, 6.423], [10.185, 8.838, 6.362], [7.684, 6.596, 6.276], [7.259, 2.282, 8.702], [7.087, 8.147, 11.758], [2.057, 10.131, 6.344], [5.978, 1.662, 7.908], [4.948, 5.109, 10.704], [3.443, 6.456, 12.461], [2.757, 2.338, 9.274], [9.453, 3.037, 5.429], [3.985, 9.291, 7.819], [4.941, 5.082, 6.449], [2.126, 9.166, 11.034], [10.035, 4.465, 7.678], [1.264, 8.725, 8.408], [8.048, 9.364, 7.943], [1.68, 3.224, 8.475], [7.469, 8.053, 8.742], [3.898, 9.609, 12.577], [3.755, 7.334, 9.926], [2.242, 9.735, 12.732], [6.226, 5.941, 5.933], [8.746, 0.332, 5.813], [5.202, 4.291, 9.341], [4.441, 6.544, 11.18], [8.416, 2.32, 7.587], [8.556, 1.988, 11.33], [4.136, 3.102, 9.479], [5.539, 1.998, 6.362], [4.389, 0.881, 6.092], [8.956, 5.896, 11.582], [0.163, 10.423, 10.05], [7.794, 1.475, 9.981], [3.386, 0.126, 7.133], [2.14, 1.814, 10.657], [0.485, 5.039, 10.084], [2.026, 5.938, 6.297], [8.395, 0.978, 12.538], [5.022, 10.267, 11.649], [6.718, 3.742, 9.187], [6.88, 1.986, 5.44], [7.811, 8.13, 5.675], [4.512, 8.522, 9.12], [0.859, 4.606, 8.592], [10.142, 2.237, 11.089], [0.758, 1.066, 11.076], [1.22, 8.806, 6.786], [10.443, 6.187, 11.059], [5.763, 7.267, 11.688], [9.922, 4.499, 6.049], [8.8, 5.603, 5.654], [1.813, 5.718, 7.898], [5.887, 7.891, 8.602], [2.086, 6.826, 13.216], [2.34, 4.44, 16.715], [6.517, 9.635, 12.07], [4.932, 5.23, 8.053], [3.539, 5.602, 5.831], [0.101, 7.659, 10.485], [4.578, 4.282, 15.137], [0.9, 5.006, 5.533], [4.841, 9.792, 10.122], [0.942, 8.986, 9.976], [7.849, 8.124, 10.325], [7.871, 7.762, 13.118], [4.967, 3.49, 6.138], [1.839, 7.519, 6.044], [8.993, 0.918, 16.206], [8.409, 1.913, 6.016], [7.998, 6.759, 7.89], [3.024, 1.074, 8.377], [6.675, 4.525, 21.867], [7.786, 2.775, 21.576], [2.214, 8.568, 18.261], [10.508, 9.772, 21.379], [4.124, 8.263, 18.926], [8.117, 1.026, 23.39], [9.102, 8.081, 15.45], [5.308, 1.022, 23.342], [10.507, 2.768, 21.375], [4.01, 9.772, 22.966], [3.993, 4.149, 19.018], [2.538, 9.771, 21.574], [7.788, 9.777, 21.577], [10.825, 6.046, 19.136], [1.423, 1.022, 21.856], [3.91, 1.584, 18.871], [1.425, 8.022, 21.858], [2.866, 8.023, 23.388], [2.865, 1.025, 23.382], [9.262, 2.772, 22.964], [1.424, 4.521, 21.857], [7.028, 0.804, 16.264], [2.457, 6.325, 18.434], [6.687, 2.006, 14.605], [6.675, 8.026, 21.865], [6.567, 4.373, 19.743], [10.076, 2.67, 19.433], [1.981, 3.361, 14.012], [5.259, 9.775, 21.383], [4.224, 6.115, 19.411], [6.475, 3.906, 15.223], [9.262, 9.774, 22.966], [8.119, 4.523, 23.393], [10.411, 0.442, 17.397], [10.56, 1.023, 23.335], [5.309, 4.524, 23.341], [2.537, 6.272, 21.575], [6.672, 1.025, 21.866], [2.73, 7.916, 16.466], [6.324, 2.429, 17.282], [4.011, 6.271, 22.967], [4.008, 2.772, 22.966], [5.839, 8.462, 17.704], [10.505, 6.271, 21.375], [5.308, 8.022, 23.338], [5.766, 6.423, 18.235], [2.866, 4.522, 23.387], [9.277, 4.501, 19.156], [2.029, -0.016, 17.464], [9.264, 6.272, 22.966], [8.118, 8.028, 23.392], [0.437, 2.439, 17.628], [2.444, 2.786, 18.418], [1.113, 7.849, 19.79], [5.257, 6.272, 21.382], [10.56, 4.52, 23.332], [5.257, 2.772, 21.383], [2.538, 2.774, 21.57], [10.56, 8.017, 23.334], [1.628, 8.312, 13.355], [9.22, 0.687, 19.126], [6.921, 8.519, 19.646], [1.302, 1.517, 19.706], [7.623, 5.434, 18.37], [1.236, 4.249, 19.656], [7.787, 6.276, 21.582], [3.322, 0.107, 15.992], [5.507, 2.624, 19.139], [0.399, 6.352, 17.058], [6.694, 0.995, 19.759], [7.039, 10.026, 14.6], [7.48, 9.779, 17.662], [6.434, 7.688, 15.945], [7.878, 3.411, 11.693], [3.214, 2.085, 16.318], [2.083, 6.218, 16.496], [2.506, -0.134, 14.355], [10.588, 8.984, 17.627], [6.841, 0.743, 13.217], [3.031, 3.552, 15.358], [8.401, 4.681, 12.728], [7.033, 5.012, 13.726], [7.558, 8.324, 14.752], [0.927, 5.897, 12.412], [9.682, 4.285, 13.839], [5.408, 1.215, 12.234], [8.921, 6.967, 18.419], [9.702, 7.647, 16.966], [7.748, -0.4, 19.413], [7.595, 4.763, 16.605], [1.834, 5.983, 14.624], [5.162, -0.377, 16.652], [0.835, 4.619, 13.791], [1.09, 0.402, 12.501]]}, "run_times": ["melt and quench of 2 cells with the learned potential PET-MAD, 64 runs (166 atoms): 2,075 to 5,449 s each on 4 vCPUs (AMD EPYC, Intel Xeon).", "r²SCAN relaxation, 128 runs (166 atoms): 101 to 726 s each on 16 vCPUs (AMD EPYC, Intel Xeon).", "HSE06 single point, 4 runs (166 atoms): 355 to 490 s each on 16 vCPUs (AMD EPYC)."]}